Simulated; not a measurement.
{"formula": "FeCo2", "space_group": "P-3m1", "property": "Bader charges", "method": {"name": "r²SCAN, with Bader's analysis of the density", "program": "our DFT code", "known_error": "In our tests on over 100 crystals, our DFT code's and VASP's mean charges of an element differed by 0.01 e in the median, and by about 0.3 e at most, in perchlorates, where our DFT code's match a calculation with all the electrons."}, "notes": ["Sites are numbered by element in the order of the structure's list, and are given only where an element's atoms differ by 0.05 e or more.", "A Bader charge is not an oxidation state: in a salt it's usually smaller, and in an alloy it also counts how the atoms share the space.", "Our own script averages the atoms' charges, and gives any maximum of the density on a bond between two like atoms of a non-metal or metalloid to those atoms.", "Electrons between the atoms, as in an electride, count as an atom's unless the density has a maximum there.", "The remaining notes are on the crystal's structure and ground state.", "r²SCAN puts the magnetic metals Cr, Fe and Co too low in energy beside many of their compounds, so one that has been made can seem unstable, most of all where that element is among its competing phases.", "r²SCAN can give a metal moments that are too large, or that the real one lacks, and can choose the wrong order."], "caution": "The crystal's structure or ground state is in some doubt; see the notes after the results.", "structure": {"cell": {"a": 3.992, "c": 4.891}, "sites": [["Fe", "2d", "1/3", "2/3", 0.1689], ["Co", "1a", 0, 0, 0], ["Co", "1b", 0, 0, 0.5], ["Co", "2d", "1/3", "2/3", 0.6682]], "relaxed_in": "r²SCAN", "starting_structure": "a calculated one from the Alexandria database"}, "values": {"mean_charges_e": {"Fe": 0.26, "Co": -0.13}, "charges_of_unlike_sites_e": {"Co1": -0.17, "Co2": -0.02, "Co3": -0.16}, "mean_basin_volumes_Å3": {"Fe": 10.8, "Co": 11.5}}, "ground_state": {"method": "r²SCAN", "program": "our DFT code", "energy_above_hull_meV_per_atom": 22, "magnetic_order": "ferromagnetic"}, "notes_on_the_results": {"notes": ["The remaining notes are on the crystal's structure and ground state.", "Another structure of this formula, one from Alexandria in space group P4/mmm, lies 10 meV per atom below the crystal."]}, "run_times": {"this_property": ["Our DFT code, r²SCAN single point with Bader charges (6 atoms, 1,470 k-points, spin-polarised): 81 s on 4 vCPUs (AMD EPYC)."]}}